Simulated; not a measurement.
{"material": "amorphous Si₀.₈Hf₀.₂O₂ on InGaAs₂", "family": "amorphous insulators on silicon, germanium and other cubic channels", "design": {"channel": "InGaAs2", "host": "Si", "guest": "Hf", "share": 0.2, "nitrogen": 0}, "what": "one periodic stack of amorphous Si₀.₈Hf₀.₂O₂ and InGaAs₂(001), with two interfaces", "formula": "Ga24Hf10In24As40O112Si40", "method": "A stack is periodic, with two abrupt interfaces on InGaAs₂(001), and has no native oxide, interlayer, hydrogen or fixed charge. Both of the channel's faces end in Ga and In. The insulator has just enough extra anions to take the electrons of the faces' cut bonds. The channel is an unstrained, ordered cell of eight atoms, and not a random alloy. The insulator was melted and quenched between the faces by the learned potential PET-MAD, with every mass set to 25 u, under restraints that keep the channel whole, its back bonds free of anions, the anions apart and the film unpolarised. Then r²SCAN relaxed it for up to about eight steps at one k-point, with the channel's inner planes held, and lined up the two sides by the potentials at their atoms. The insulator's edges are medians over 6 cells of the glass alone, which PET-MAD quenched and r²SCAN relaxed. They are from PBE0 with 1/ε∞ of exact exchange, in one snapshot of PET-MAD's zero-point and 300 K vibrations. The channel's edges are HSE06's at r²SCAN's lattice, with the valence edge raised as spin–orbit coupling raises r²SCAN's. The code is our DFT code, but for the channel's lattice and spin–orbit shift and the glass's ε∞, which are VASP's.", "check_against_measurements": {"summary": "This method failed its check, against internal photoemission from one group on 12 channels and photoemission from seven groups on silicon. Between channels, a change in the insulator's conduction edge over the channel's valence edge was 0.68 eV off (root mean square), where 0.5 was allowed and predicting no change gives 0.70. A change of insulator was 0.69 eV off for electrons, against 0.64, and 0.87 for holes, against 0.92. Without silica, both were about twice as far off as predicting no change. Against internal photoemission, the conduction edges of insulators other than silica lay 0.5 eV too low on silicon, on average, and 0.5 eV too high on germanium. Barriers for holes were 0.7 eV too high on average, and Al₂O₃'s and HfO₂'s on silicon 0.9 to 2.3 eV too high. Nine of the alloy channels weren't compared, SiGe among them. The channel's gap, which the barrier for electrons subtracts, is unchecked, as are the density, the permittivity and the bonds.", "properties": {}}, "caveats": ["The potential feels no long-range field, and it sets where the ions near the interface end up, and so the interface's dipole. Melting eight pairs again in r²SCAN moved their mean barriers by up to 0.7 eV, and the standard errors leave that out.", "A stack has a gap if r²SCAN gives it over 0.3 eV at its one k-point. The others are averaged in, and the mean is unsound if they are the majority.", "By our own rule, a cell is partly crystallised if its cations' strongest Bragg peak is over half a perfect crystal's. Glassy ones have 0.15 to 0.4 of it, and some lie between.", "The hybrid's gaps of these glasses can miss those of real films by about 2 eV either way. Silica's is 9.9 eV against a measured 8.9 (Afanas'ev and Stesmans, 2000)."], "this_stack": {"electron_barrier_ev": 4.281, "hole_barrier_ev": 4.155, "r2scan_gap_at_one_k_point_ev": 1.548}, "mean_of_all_stacks": {"electron_barrier_ev": 4.551, "hole_barrier_ev": 3.884, "percent_with_a_gap": 90.0}, "partly_crystallised": false, "strongest_bragg_peak_of_the_cations": 0.295, "mean_atom_of_the_channel_faces": {"bonds_to_insulator_anions": 2.125, "bonds_to_insulator_cations": 0.062, "bonds_along_the_face": 0.0, "share_with_under_four_bonds": 0.0}, "largest_force_left_ev_angstrom": 0.117, "quench_ps": 13.8, "structure_from_learned_potential": {"lattice_angstrom": [[11.782, 0.0, 0.0], [0.0, 11.782, 0.0], [0.0, 0.0, 32.657]], "sites_fractional": [["Ga", 0.0159, 0.022, 0.4464], ["In", 0.2392, 0.2308, 0.4628], ["Ga", 0.0263, 0.5069, 0.4585], ["In", 0.2271, 0.7249, 0.4439], ["Ga", 0.5136, 0.0062, 0.4294], ["In", 0.7135, 0.2418, 0.4523], ["Ga", 0.4932, 0.5191, 0.4541], ["In", 0.7939, 0.7759, 0.4614], ["As", 0.1145, 0.3645, 0.4099], ["As", 0.3708, 0.1342, 0.4024], ["As", 0.1068, 0.8723, 0.4033], ["As", 0.3902, 0.6329, 0.4029], ["As", 0.6005, 0.3822, 0.4078], ["As", 0.8795, 0.1392, 0.4078], ["As", 0.638, 0.8644, 0.4033], ["As", 0.8952, 0.6291, 0.412], ["Ga", 0.9993, 0.2558, 0.3613], ["In", 0.246, 0.9959, 0.3597], ["Ga", 0.9951, 0.7478, 0.3598], ["In", 0.2475, 0.4949, 0.3631], ["Ga", 0.497, 0.2535, 0.36], ["In", 0.7577, 0.0056, 0.3601], ["Ga", 0.5058, 0.7547, 0.359], ["In", 0.7512, 0.5023, 0.3646], ["As", 0.1151, 0.125, 0.3157], ["As", 0.385, 0.375, 0.3157], ["As", 0.1151, 0.625, 0.3157], ["As", 0.385, 0.875, 0.3157], ["As", 0.6151, 0.125, 0.3157], ["As", 0.885, 0.375, 0.3157], ["As", 0.6151, 0.625, 0.3157], ["As", 0.885, 0.875, 0.3157], ["Ga", 0.0, 0.0, 0.2706], ["In", 0.25, 0.25, 0.2706], ["Ga", 0.0, 0.5, 0.2706], ["In", 0.25, 0.75, 0.2706], ["Ga", 0.5, 0.0, 0.2706], ["In", 0.75, 0.25, 0.2706], ["Ga", 0.5, 0.5, 0.2706], ["In", 0.75, 0.75, 0.2706], ["As", 0.1151, 0.375, 0.2255], ["As", 0.385, 0.125, 0.2255], ["As", 0.1151, 0.875, 0.2255], ["As", 0.385, 0.625, 0.2255], ["As", 0.6151, 0.375, 0.2255], ["As", 0.885, 0.125, 0.2255], ["As", 0.6151, 0.875, 0.2255], ["As", 0.885, 0.625, 0.2255], ["Ga", 0.0, 0.25, 0.1804], ["In", 0.25, 0.0, 0.1804], ["Ga", 0.0, 0.75, 0.1804], ["In", 0.25, 0.5, 0.1804], ["Ga", 0.5, 0.25, 0.1804], ["In", 0.75, 0.0, 0.1804], ["Ga", 0.5, 0.75, 0.1804], ["In", 0.75, 0.5, 0.1804], ["As", 0.1151, 0.125, 0.1353], ["As", 0.385, 0.375, 0.1353], ["As", 0.1151, 0.625, 0.1353], ["As", 0.385, 0.875, 0.1353], ["As", 0.6151, 0.125, 0.1353], ["As", 0.885, 0.375, 0.1353], ["As", 0.6151, 0.625, 0.1353], ["As", 0.885, 0.875, 0.1353], ["Ga", 0.9977, 0.0016, 0.0911], ["In", 0.2541, 0.2487, 0.0906], ["Ga", 0.0002, 0.5013, 0.0921], ["In", 0.257, 0.743, 0.0929], ["Ga", 0.5106, 0.9919, 0.092], ["In", 0.7597, 0.2425, 0.0883], ["Ga", 0.5063, 0.4944, 0.0914], ["In", 0.7522, 0.7494, 0.0881], ["As", 0.1325, 0.3963, 0.0493], ["As", 0.3929, 0.1161, 0.0507], ["As", 0.1233, 0.8771, 0.0525], ["As", 0.4016, 0.6285, 0.0502], ["As", 0.6207, 0.3706, 0.0439], ["As", 0.906, 0.1276, 0.0402], ["As", 0.625, 0.8809, 0.0426], ["As", 0.8982, 0.6254, 0.0428], ["Ga", 0.0423, 0.2668, 0.0031], ["In", 0.285, 0.9661, 0.0095], ["Ga", 0.0404, 0.7491, 0.0046], ["In", 0.2529, 0.5374, 0.0037], ["Ga", 0.5118, 0.224, 0.0046], ["In", 0.7452, 0.0236, 0.9967], ["Ga", 0.4857, 0.7656, 0.002], ["In", 0.7814, 0.4721, 0.0021], ["O", 0.7807, 0.3263, 0.5006], ["O", 0.8548, 0.0813, 0.8591], ["O", 0.8366, 0.9624, 0.5517], ["O", 0.4681, 0.6072, 0.8591], ["O", 0.8872, 0.9589, 0.6298], ["O", 0.0576, 0.9399, 0.5374], ["O", 0.9772, 0.4195, 0.9043], ["Si", 0.5996, 0.1264, 0.5799], ["O", 0.5768, 0.0211, 0.8574], ["O", 0.1062, 0.6192, 0.9022], ["O", 0.6617, 0.6833, 0.6486], ["Hf", 0.2055, 0.2416, 0.7641], ["O", 0.294, 0.7065, 0.8241], ["O", 0.263, 0.8408, 0.4882], ["O", 0.2769, 0.8168, 0.6742], ["O", 0.1452, 0.2465, 0.9636], ["O", 0.1743, 0.2237, 0.6548], ["O", 0.0217, 0.4612, 0.6747], ["Si", 0.9803, 0.0719, 0.7443], ["O", 0.7127, 0.8412, 0.6009], ["O", 0.9011, 0.6094, 0.9344], ["Si", 0.9595, 0.0538, 0.6541], ["O", 0.1332, 0.0868, 0.4779], ["O", 0.1652, 0.6826, 0.9738], ["O", 0.0509, 0.9512, 0.7487], ["O", 0.6497, 0.4714, 0.8718], ["O", 0.1499, 0.8453, 0.9145], ["Si", 0.6957, 0.3179, 0.7806], ["O", 0.3899, 0.2933, 0.977], ["O", 0.4833, 0.2144, 0.7468], ["Si", 0.135, 0.9803, 0.9195], ["O", 0.7942, 0.6738, 0.7154], ["O", 0.6143, 0.6611, 0.5683], ["O", 0.3392, 0.3399, 0.7841], ["O", 0.0334, 0.3473, 0.6018], ["O", 0.076, 0.5577, 0.6001], ["O", 0.1137, 0.7085, 0.5534], ["O", 0.3604, 0.8337, 0.9847], ["O", 0.6959, 0.0595, 0.6053], ["Si", 0.6726, 0.7068, 0.6969], ["Hf", 0.9622, 0.4268, 0.807], ["Si", 0.5723, 0.9269, 0.7419], ["Si", 0.8857, 0.084, 0.907], ["O", 0.8821, 0.7759, 0.8848], ["O", 0.8984, 0.1989, 0.5541], ["O", 0.59, 0.9028, 0.9297], ["O", 0.7529, 0.7727, 0.9521], ["Si", 0.4867, 0.9468, 0.8329], ["O", 0.5339, 0.4165, 0.9356], ["Si", 0.4592, 0.3436, 0.7633], ["Si", 0.3825, 0.7139, 0.8623], ["Si", 0.6058, 0.5974, 0.8562], ["O", 0.2149, 0.0644, 0.8886], ["O", 0.4575, 0.945, 0.4837], ["Hf", 0.9592, 0.6323, 0.5525], ["Hf", 0.2048, 0.0178, 0.5328], ["O", 0.905, 0.2163, 0.9198], ["O", 0.3275, 0.5019, 0.9506], ["O", 0.3493, 0.1289, 0.5075], ["O", 0.9637, 0.8124, 0.9624], ["O", 0.5949, 0.611, 0.7214], ["O", 0.5515, 0.6934, 0.9594], ["O", 0.2785, 0.8327, 0.7598], ["O", 0.6426, 0.0455, 0.7412], ["O", 0.3364, 0.3191, 0.9035], ["O", 0.3829, 0.2873, 0.6625], ["O", 0.1929, 0.0287, 0.9606], ["Si", 0.3982, 0.3919, 0.9394], ["O", 0.9047, 0.9396, 0.4756], ["O", 0.1918, 0.3564, 0.5038], ["O", 0.9486, 0.5448, 0.7611], ["O", 0.259, 0.5372, 0.5482], ["O", 0.6921, 0.263, 0.734], ["Si", 0.0818, 0.4468, 0.6309], ["Hf", 0.1159, 0.8427, 0.7866], ["O", 0.1609, 0.6563, 0.766], ["Si", 0.8912, 0.3441, 0.933], ["O", 0.4911, 0.1706, 0.6054], ["O", 0.8885, 0.0762, 0.7814], ["O", 0.9166, 0.056, 0.7005], ["O", 0.9584, 0.5236, 0.5081], ["O", 0.3957, 0.6287, 0.7574], ["O", 0.5523, 0.1445, 0.6779], ["O", 0.7795, 0.0358, 0.9329], ["O", 0.5724, 0.3713, 0.791], ["O", 0.04, 0.7652, 0.831], ["O", 0.1861, 0.6144, 0.6884], ["O", 0.3768, 0.4591, 0.4831], ["Si", 0.6273, 0.7716, 0.9294], ["O", 0.2161, 0.3719, 0.7131], ["Si", 0.9867, 0.5556, 0.9007], ["Si", 0.2536, 0.4781, 0.503], ["Hf", 0.101, 0.5138, 0.7268], ["O", 0.8147, 0.3523, 0.5889], ["O", 0.937, 0.2698, 0.8245], ["Hf", 0.7777, 0.601, 0.7692], ["O", 0.1673, 0.9505, 0.826], ["O", 0.0503, 0.1871, 0.7456], ["O", 0.2622, 0.1001, 0.7359], ["O", 0.4584, 0.9472, 0.7157], ["O", 0.9398, 0.5736, 0.8524], ["O", 0.6327, 0.2421, 0.8975], ["Si", 0.5957, 0.1659, 0.7246], ["Si", 0.9193, 0.7186, 0.8419], ["O", 0.0976, 0.0228, 0.6515], ["O", 0.6186, 0.1391, 0.9783], ["O", 0.5916, 0.5835, 0.4897], ["O", 0.1984, 0.1033, 0.5845], ["Si", 0.8549, 0.1598, 0.8186], ["O", 0.3111, 0.7033, 0.9045], ["Si", 0.4758, 0.0745, 0.5046], ["O", 0.3375, 0.924, 0.5516], ["O", 0.004, 0.0173, 0.9146], ["Hf", 0.2992, 0.9518, 0.7111], ["O", 0.6583, 0.2274, 0.5545], ["O", 0.4275, 0.0974, 0.9318], ["Si", 0.2904, 0.6964, 0.7747], ["O", 0.6396, 0.8291, 0.7168], ["O", 0.9108, 0.7678, 0.5192], ["Si", 0.192, 0.622, 0.5789], ["O", 0.5434, 0.0456, 0.5456], ["O", 0.6503, 0.6083, 0.81], ["Si", 0.2534, 0.3306, 0.6677], ["Si", 0.2833, 0.683, 0.6641], ["Si", 0.7835, 0.2807, 0.5463], ["O", 0.462, 0.4365, 0.7253], ["O", 0.1751, 0.5684, 0.4732], ["Si", 0.7836, 0.9554, 0.5971], ["Hf", 0.5864, 0.0741, 0.9152], ["Si", 0.9252, 0.2669, 0.5973], ["O", 0.9222, 0.3616, 0.9812], ["O", 0.2192, 0.428, 0.6352], ["O", 0.8376, 0.7246, 0.8037], ["O", 0.405, 0.6225, 0.6778], ["O", 0.3745, 0.0276, 0.8275], ["O", 0.3306, 0.0699, 0.6523], ["Si", 0.5866, 0.6915, 0.5203], ["O", 0.7904, 0.4208, 0.7841], ["O", 0.6498, 0.7002, 0.8867], ["Si", 0.3807, 0.8522, 0.5128], ["O", 0.5366, 0.8998, 0.7889], ["O", 0.9316, 0.1765, 0.6341], ["O", 0.8293, 0.6483, 0.5915], ["Si", 0.1991, 0.1038, 0.6334], ["O", 0.2724, 0.668, 0.6144], ["Si", 0.4621, 0.5716, 0.7188], ["Si", 0.6384, 0.3741, 0.9069], ["Si", 0.7071, 0.7039, 0.6018], ["O", 0.7605, 0.3966, 0.9347], ["Si", 0.9324, 0.9049, 0.5235], ["Si", 0.2441, 0.0574, 0.8378], ["Si", 0.1876, 0.7152, 0.9245], ["Hf", 0.2839, 0.1849, 0.9351], ["O", 0.4471, 0.8342, 0.8586], ["O", 0.7307, 0.2159, 0.811], ["O", 0.6727, 0.7878, 0.5045], ["O", 0.4543, 0.7401, 0.5192], ["O", 0.1038, 0.401, 0.779], ["O", 0.2014, 0.1741, 0.8198], ["Si", 0.8748, 0.7488, 0.9335], ["O", 0.5655, 0.1223, 0.4694], ["Si", 0.4402, 0.167, 0.6509]]}, "structure_after_r2scan": {"lattice_angstrom": [[11.782, 0.0, 0.0], [0.0, 11.782, 0.0], [0.0, 0.0, 32.657]], "sites_fractional": [["Ga", 0.0132, 0.0245, 0.4457], ["In", 0.2384, 0.2328, 0.4627], ["Ga", 0.025, 0.5059, 0.457], ["In", 0.2226, 0.7278, 0.4452], ["Ga", 0.5126, 0.0073, 0.4282], ["In", 0.71, 0.2444, 0.4526], ["Ga", 0.4891, 0.5156, 0.453], ["In", 0.7901, 0.7792, 0.4602], ["As", 0.1144, 0.3638, 0.409], ["As", 0.3701, 0.1359, 0.402], ["As", 0.1037, 0.873, 0.4033], ["As", 0.3874, 0.6369, 0.4037], ["As", 0.5986, 0.3822, 0.4066], ["As", 0.8781, 0.1447, 0.408], ["As", 0.6366, 0.8652, 0.4029], ["As", 0.8945, 0.631, 0.4116], ["Ga", 0.9997, 0.2556, 0.3605], ["In", 0.2458, 0.9954, 0.3601], ["Ga", 0.9943, 0.7472, 0.3594], ["In", 0.2485, 0.4966, 0.3634], ["Ga", 0.4974, 0.2524, 0.3593], ["In", 0.7586, 0.0072, 0.3604], ["Ga", 0.5047, 0.7543, 0.3588], ["In", 0.752, 0.5031, 0.3649], ["As", 0.1151, 0.125, 0.3157], ["As", 0.385, 0.375, 0.3157], ["As", 0.1151, 0.625, 0.3157], ["As", 0.385, 0.875, 0.3157], ["As", 0.6151, 0.125, 0.3157], ["As", 0.885, 0.375, 0.3157], ["As", 0.6151, 0.625, 0.3157], ["As", 0.885, 0.875, 0.3157], ["Ga", 0.0, 0.0, 0.2706], ["In", 0.25, 0.25, 0.2706], ["Ga", 0.0, 0.5, 0.2706], ["In", 0.25, 0.75, 0.2706], ["Ga", 0.5, 0.0, 0.2706], ["In", 0.75, 0.25, 0.2706], ["Ga", 0.5, 0.5, 0.2706], ["In", 0.75, 0.75, 0.2706], ["As", 0.1151, 0.375, 0.2255], ["As", 0.385, 0.125, 0.2255], ["As", 0.1151, 0.875, 0.2255], ["As", 0.385, 0.625, 0.2255], ["As", 0.6151, 0.375, 0.2255], ["As", 0.885, 0.125, 0.2255], ["As", 0.6151, 0.875, 0.2255], ["As", 0.885, 0.625, 0.2255], ["Ga", 0.0, 0.25, 0.1804], ["In", 0.25, 0.0, 0.1804], ["Ga", 0.0, 0.75, 0.1804], ["In", 0.25, 0.5, 0.1804], ["Ga", 0.5, 0.25, 0.1804], ["In", 0.75, 0.0, 0.1804], ["Ga", 0.5, 0.75, 0.1804], ["In", 0.75, 0.5, 0.1804], ["As", 0.1151, 0.125, 0.1353], ["As", 0.385, 0.375, 0.1353], ["As", 0.1151, 0.625, 0.1353], ["As", 0.385, 0.875, 0.1353], ["As", 0.6151, 0.125, 0.1353], ["As", 0.885, 0.375, 0.1353], ["As", 0.6151, 0.625, 0.1353], ["As", 0.885, 0.875, 0.1353], ["Ga", 0.9978, 0.0002, 0.0904], ["In", 0.2529, 0.2492, 0.0902], ["Ga", 0.0019, 0.4989, 0.0914], ["In", 0.2556, 0.7437, 0.0923], ["Ga", 0.5092, 0.9912, 0.0912], ["In", 0.7582, 0.2433, 0.0878], ["Ga", 0.5064, 0.493, 0.0908], ["In", 0.753, 0.7482, 0.0873], ["As", 0.1313, 0.3932, 0.0472], ["As", 0.3849, 0.1099, 0.0498], ["As", 0.1179, 0.8716, 0.0502], ["As", 0.3985, 0.6253, 0.0494], ["As", 0.6144, 0.3649, 0.0417], ["As", 0.9023, 0.125, 0.0396], ["As", 0.6221, 0.877, 0.0414], ["As", 0.8961, 0.6193, 0.0417], ["Ga", 0.0372, 0.2615, 0.0022], ["In", 0.2777, 0.9601, 0.0064], ["Ga", 0.0358, 0.7406, 0.0023], ["In", 0.2539, 0.5328, 0.0011], ["Ga", 0.5052, 0.2138, 0.003], ["In", 0.742, 0.0202, 0.9957], ["Ga", 0.4815, 0.761, 0.0008], ["In", 0.7774, 0.4666, 0.0008], ["O", 0.7599, 0.3389, 0.5012], ["O", 0.8356, 0.0806, 0.8577], ["O", 0.8309, 0.9695, 0.5504], ["O", 0.458, 0.5896, 0.8558], ["O", 0.8763, 0.9615, 0.6287], ["O", 0.0523, 0.9413, 0.5356], ["O", 0.9687, 0.4071, 0.9018], ["Si", 0.5896, 0.1284, 0.5793], ["O", 0.5552, 0.0125, 0.8555], ["O", 0.0977, 0.6061, 0.8991], ["O", 0.6574, 0.684, 0.6461], ["Hf", 0.192, 0.2417, 0.7628], ["O", 0.2849, 0.698, 0.8214], ["O", 0.2596, 0.8492, 0.4882], ["O", 0.2627, 0.8174, 0.672], ["O", 0.1407, 0.2351, 0.9632], ["O", 0.1607, 0.2252, 0.6509], ["O", 0.0113, 0.4649, 0.6707], ["Si", 0.9606, 0.0728, 0.7431], ["O", 0.7056, 0.843, 0.5976], ["O", 0.8947, 0.5975, 0.9325], ["Si", 0.9461, 0.0591, 0.6526], ["O", 0.1318, 0.0882, 0.4768], ["O", 0.1595, 0.674, 0.9706], ["O", 0.0263, 0.9487, 0.745], ["O", 0.6402, 0.4532, 0.8683], ["O", 0.1411, 0.8323, 0.9098], ["Si", 0.6794, 0.3167, 0.7774], ["O", 0.3832, 0.2794, 0.9744], ["O", 0.4635, 0.2185, 0.7432], ["Si", 0.1242, 0.967, 0.9155], ["O", 0.7817, 0.6865, 0.7148], ["O", 0.6078, 0.661, 0.5664], ["O", 0.3232, 0.3469, 0.7813], ["O", 0.0232, 0.3515, 0.5979], ["O", 0.0706, 0.5611, 0.5965], ["O", 0.1106, 0.7089, 0.5486], ["O", 0.3574, 0.8293, 0.9823], ["O", 0.687, 0.0624, 0.6044], ["Si", 0.6608, 0.7109, 0.6942], ["Hf", 0.9468, 0.4223, 0.8031], ["Si", 0.5532, 0.9248, 0.7401], ["Si", 0.876, 0.0738, 0.9046], ["O", 0.8725, 0.7649, 0.8832], ["O", 0.8814, 0.208, 0.5518], ["O", 0.5847, 0.8868, 0.9264], ["O", 0.7449, 0.7557, 0.9508], ["Si", 0.4726, 0.9305, 0.8307], ["O", 0.5265, 0.401, 0.9327], ["Si", 0.4425, 0.3483, 0.7599], ["Si", 0.3743, 0.6978, 0.8593], ["Si", 0.5963, 0.5805, 0.8541], ["O", 0.2058, 0.0508, 0.8851], ["O", 0.4564, 0.947, 0.4822], ["Hf", 0.9538, 0.6358, 0.5498], ["Hf", 0.202, 0.0145, 0.5305], ["O", 0.903, 0.2023, 0.9204], ["O", 0.3203, 0.4867, 0.9477], ["O", 0.3478, 0.1306, 0.5063], ["O", 0.9567, 0.8022, 0.9601], ["O", 0.5855, 0.612, 0.7184], ["O", 0.5427, 0.6811, 0.9589], ["O", 0.2552, 0.8338, 0.7585], ["O", 0.6208, 0.0448, 0.741], ["O", 0.3297, 0.3019, 0.9009], ["O", 0.3699, 0.2852, 0.66], ["O", 0.1788, 0.0145, 0.9572], ["Si", 0.3909, 0.3763, 0.9366], ["O", 0.8992, 0.9446, 0.4743], ["O", 0.1836, 0.3573, 0.503], ["O", 0.9346, 0.5412, 0.7571], ["O", 0.258, 0.5384, 0.546], ["O", 0.6748, 0.2595, 0.7313], ["Si", 0.0729, 0.45, 0.6272], ["Hf", 0.0918, 0.8396, 0.7827], ["O", 0.1471, 0.6529, 0.7629], ["Si", 0.8839, 0.3316, 0.9312], ["O", 0.4758, 0.1643, 0.6035], ["O", 0.8666, 0.0749, 0.7796], ["O", 0.9, 0.0677, 0.6985], ["O", 0.9534, 0.5269, 0.5058], ["O", 0.3837, 0.6399, 0.7525], ["O", 0.5359, 0.1392, 0.6761], ["O", 0.7726, 0.024, 0.9316], ["O", 0.5571, 0.3729, 0.7871], ["O", 0.0311, 0.755, 0.8288], ["O", 0.1799, 0.6122, 0.6857], ["O", 0.3715, 0.451, 0.4805], ["Si", 0.6195, 0.7547, 0.9279], ["O", 0.2021, 0.3698, 0.71], ["Si", 0.9778, 0.5431, 0.8981], ["Si", 0.2501, 0.4763, 0.5014], ["Hf", 0.09, 0.5123, 0.7234], ["O", 0.803, 0.3599, 0.5892], ["O", 0.9189, 0.2677, 0.8227], ["Hf", 0.7652, 0.5994, 0.7658], ["O", 0.1368, 0.9544, 0.8206], ["O", 0.0344, 0.1851, 0.7477], ["O", 0.2425, 0.1027, 0.7323], ["O", 0.4352, 0.9497, 0.7172], ["O", 0.929, 0.5641, 0.8501], ["O", 0.6227, 0.2247, 0.8955], ["Si", 0.5763, 0.1643, 0.7227], ["Si", 0.9101, 0.7093, 0.8401], ["O", 0.0838, 0.0253, 0.6509], ["O", 0.6095, 0.1268, 0.9764], ["O", 0.5856, 0.5799, 0.4891], ["O", 0.1874, 0.0991, 0.5825], ["Si", 0.8349, 0.1587, 0.8171], ["O", 0.303, 0.6887, 0.9016], ["Si", 0.4744, 0.0767, 0.5031], ["O", 0.3394, 0.9277, 0.551], ["O", 0.9935, 0.0027, 0.9084], ["Hf", 0.2779, 0.9527, 0.7092], ["O", 0.6429, 0.2369, 0.5567], ["O", 0.4165, 0.0788, 0.932], ["Si", 0.275, 0.6971, 0.7722], ["O", 0.6159, 0.8324, 0.7111], ["O", 0.9034, 0.7732, 0.5182], ["Si", 0.1872, 0.6239, 0.5752], ["O", 0.5442, 0.0469, 0.5434], ["O", 0.6426, 0.5988, 0.8084], ["Si", 0.2408, 0.33, 0.6646], ["Si", 0.2739, 0.6844, 0.6611], ["Si", 0.7665, 0.291, 0.5466], ["O", 0.4456, 0.442, 0.7223], ["O", 0.1734, 0.5673, 0.4715], ["Si", 0.7747, 0.9587, 0.5953], ["Hf", 0.5748, 0.0578, 0.9138], ["Si", 0.9132, 0.2728, 0.595], ["O", 0.9162, 0.3552, 0.979], ["O", 0.2095, 0.4286, 0.6322], ["O", 0.8286, 0.7183, 0.8018], ["O", 0.3981, 0.6275, 0.6736], ["O", 0.3536, 0.9986, 0.8232], ["O", 0.315, 0.0683, 0.6508], ["Si", 0.5808, 0.6901, 0.5185], ["O", 0.7769, 0.4168, 0.779], ["O", 0.6404, 0.6792, 0.886], ["Si", 0.38, 0.8558, 0.5119], ["O", 0.5267, 0.8872, 0.7869], ["O", 0.9218, 0.1805, 0.6311], ["O", 0.8241, 0.651, 0.589], ["Si", 0.1851, 0.1033, 0.6312], ["O", 0.2639, 0.6717, 0.6114], ["Si", 0.4509, 0.5768, 0.7154], ["Si", 0.6305, 0.3571, 0.9041], ["Si", 0.7016, 0.7057, 0.5993], ["O", 0.7526, 0.3796, 0.9312], ["Si", 0.9259, 0.9102, 0.5222], ["Si", 0.2294, 0.0467, 0.8342], ["Si", 0.1792, 0.7031, 0.921], ["Hf", 0.2749, 0.1705, 0.9332], ["O", 0.4438, 0.8155, 0.8566], ["O", 0.7115, 0.2166, 0.8091], ["O", 0.6661, 0.7865, 0.5024], ["O", 0.4488, 0.7403, 0.5167], ["O", 0.0891, 0.3984, 0.7758], ["O", 0.203, 0.1701, 0.8178], ["Si", 0.8673, 0.7368, 0.9319], ["O", 0.5638, 0.1251, 0.468], ["Si", 0.4248, 0.1635, 0.6489]]}, "definitions": "The barrier for holes is the channel's valence edge less the insulator's, and that for electrons is the insulator's conduction edge less the channel's. By our own rule, the glass's valence edge passes over one filled level for every 20 anions, which in oxides usually puts it 0.2 to 0.7 eV under the highest, and with nitrogen can put it further. Its conduction edge passes over up to as many empty levels that are spread over fewer than ten atoms.", "run_times": ["r²SCAN and HSE06 on the channel's crystal in our DFT code (8 atoms): 279 s on 16 vCPUs (AMD EPYC).", "melt, quench and vibrations of the glass with PET-MAD, 6 runs (105 atoms): 878 to 936 s each on 4 vCPUs (Intel Xeon).", "r²SCAN relaxation of the glass in our DFT code, 6 runs (105 atoms): 92 to 231 s each on 16 vCPUs (AMD EPYC, Intel Xeon).", "levels of the glass in our DFT code, once with HSE06 and twice with dielectric-dependent PBE0, 6 runs (105 atoms): 227 to 608 s each on 16 vCPUs (AMD EPYC, Intel Xeon).", "melt and quench of the insulator on the channel with PET-MAD, 10 runs (250 atoms): 634 to 1,808 s each on 16 vCPUs (AMD EPYC, Intel Xeon).", "r²SCAN relaxation of the stack in our DFT code, 10 runs (250 atoms): 285 to 564 s each on 16 vCPUs (AMD EPYC, Intel Xeon)."]}